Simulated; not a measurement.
{"formula": "La3Ir0.625Nb0.375O7", "space_group": "Cmcm", "property": "random alloy", "of": {"alloy": "La3Ir1-xNbxO7", "x": 0.375}, "method": {"name": "r²SCAN on a special quasirandom cell of 88 atoms, at 0 K and without the entropy of mixing; the gap is HSE06's without spin–orbit coupling, from that cell's highest filled level to its lowest empty one", "program": "The DFT code, and icet 4.0 for the arrangement", "known_error": "In our one test on a magnet of a 4d or 5d metal HSE06's gap was about 2 eV wider than the measured one, and in 44 magnetic insulators of 3d metals it missed by 0.7 eV on average."}, "notes": ["The gap is that of one small arrangement, whose outermost levels may lie on a few atoms, so it can differ in a larger cell.", "In our tests two codes' mixing energies differed by up to 1.3 meV per atom, which here would be 0.06 eV in the interaction parameter.", "Without a U, r²SCAN's gap in a compound with moments on an open d shell can be several times too narrow, or missing.", "HSE06 can hold up the moments of an open d shell, and open a false gap in a compound that is really a metal, or make a real gap far too wide.", "r²SCAN can choose the wrong magnetic order for an end member, or give one to a crystal that really has none.", "Spin–orbit coupling is left out, though it is strong on Ir, and can change or remove the moments, and with them the order and any gap.", "The cell holds only 3 Nb atoms, so it is a rough stand-in for a random alloy.", "The distances are means over each shared site's 6 nearest atoms.", "The formation energy is relative to double hcp La, fcc Ir, bcc Nb and O₂ molecules."], "structure": {"cell": {"a": 11.186, "b": 7.549, "c": 7.685}, "sites": [["La", "4a", 0, 0, 0], ["La", "8g", 0.2227, 0.3087, 0.25], [{"Ir": 0.625, "Nb": 0.375}, "4b", 0, 0.5, 0], ["O", "4c", 0, 0.4224, 0.25], ["O", "8g", 0.131, 0.0289, 0.25], ["O", "16h", 0.1246, 0.3195, 0.5388]], "relaxed_in": "r²SCAN", "starting_structure": "one between the relaxed La3IrO7 and La3NbO7, both begun in the structure of La3IrO7, which is a calculated one from the Materials Project"}, "values": {"band_gap_eV": 1.67, "mixing_energy_meV_per_atom": -0.6, "interaction_parameter_eV_per_shared_site": -0.03, "formation_energy_eV_per_atom": -3.129, "net_spin_moment_μB_per_atom": null, "mean_sizes_of_spin_moments_in_atomic_spheres_μB": {"Ir": 0.79, "O": 0.05}, "density_g_per_cm3": 7.0, "volume_Å3_per_atom": 14.75, "volume_above_vegards_law_percent": 0.5, "mean_nearest_neighbour_distances_Å": {"Ir–O": 1.98, "Nb–O": 2.0}}, "ground_state": {"method": "r²SCAN", "program": "dft", "energy_above_hull_meV_per_atom": 0}, "notes_on_the_results": {"notes": ["By a learned potential, La3IrO7 would distort in this structure and gain 2 meV per atom. Its energy and volume leave that out, while the alloy's cell was free to distort, so the mixing energy may be too low, and the departure from Vegard's law may be the distortion's.", "By a learned potential, La3NbO7 would distort in this structure and gain 4 meV per atom. Its energy and volume leave that out, while the alloy's cell was free to distort, so the mixing energy may be too low, and the departure from Vegard's law may be the distortion's.", "The cell's spins were started in the antiferromagnetic order that was found for La3IrO7. No other start was tried, so a lower state may exist, and a real alloy's spins may be disordered. The mixing energy is taken from each end member's own lowest state, which for La3NbO7 has no moments.", "The cell's net moment of 0.02 μB per atom doesn't count as a value, since it depends on how this one arrangement shares the atoms between the two directions of spin.", "The structure is the supercell's average, in La3IrO7's symmetry, and the atoms lie up to 0.34 Å from its sites. A learned potential took the relaxation's first steps, and DFT finished it."]}, "run_times": {"this_property": ["r²SCAN single point, 2 runs (22 atoms): 17 s (96 k-points, light settings) and 27 s (36 k-points, spin-polarised) on 4 vCPUs (AMD EPYC).", "r²SCAN single point, 16 runs (spin-polarised): from 9 s (22 atoms, 96 k-points, light settings) to 61 s (44 atoms, 160 k-points) on 16 vCPUs (AMD EPYC), summing to 6.2 min.", "r²SCAN relaxation, 2 runs (spin-polarised): 24 s (44 atoms, 36 k-points, 4 steps) and 33 s (22 atoms, 128 k-points, 8 steps) on 16 vCPUs (AMD EPYC).", "r²SCAN single point with band energies, 3 runs (44 atoms, 160 k-points, spin-polarised): from 72 s (bands at 17 k-points) to 2.2 min (bands at 65 k-points) on 16 vCPUs, summing to 5.0 min.", "r²SCAN single point with band energies (44 atoms, 24 k-points, bands at 12 k-points, spin-polarised): 88 s on 4 vCPUs (Intel Xeon Platinum 8488C).", "r²SCAN+SOC single point with band energies (44 atoms, 24 k-points, bands at 12 k-points): 11 min on 16 vCPUs (AMD EPYC).", "The learned potential PET-MAD, first guess at the structure, which DFT may not use (22 atoms): 14 s on 4 vCPUs (Intel Xeon).", "r²SCAN single point, 3 runs (22 atoms): from 24 s (128 k-points) to 27 s (36 k-points, spin-polarised) on 4 vCPUs (Intel Xeon), summing to 77 s.", "r²SCAN single point (88 atoms, 45 k-points, spin-polarised): 7.1 min on 16 vCPUs (Intel Xeon).", "r²SCAN relaxation, 2 runs: 8 s (22 atoms, 36 k-points, 5 steps) and 4.4 min (88 atoms, 18 k-points, spin-polarised, 4 steps) on 16 vCPUs (Intel Xeon).", "r²SCAN relaxation (22 atoms, 16 k-points, 5 steps): 14 s on 4 vCPUs (Intel Xeon).", "r²SCAN single point with band energies, 5 runs: from 12 s (22 atoms, 36 k-points, bands at 26 k-points) to 11 min (88 atoms, 45 k-points, bands at 85 k-points, spin-polarised) on 16 vCPUs, summing to 31 min.", "The learned potential PET-OMat, relaxations of the shaken end members, with the choice of their supercell (88 atoms): 1.9 min on 4 vCPUs (AMD EPYC).", "icet and the learned potential PET-OMat, search for a special quasirandom structure, and its relaxation to start DFT from (88 atoms): 72 s on 4 vCPUs (AMD EPYC).", "r²SCAN relaxation, unconverged (88 atoms, 18 k-points, spin-polarised, 6 steps): 8.8 min on 16 vCPUs (Intel Xeon).", "HSE06 single point with band energies (88 atoms, 6 k-points, bands at 2 k-points, spin-polarised): 8.5 min on 32 vCPUs (AMD EPYC).", "Together these used 25 vCPU-hours.", "Of these, the runs added for a random alloy's supercell (methods run: r²SCAN, a learned potential, HSE06) used 22 vCPU-hours.", "A calculation may also rest on runs that weren't added for it.", "Its runs, timed or not, include those on its pure end members."]}}